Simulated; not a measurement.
{"formula": "Mn3FeCl8", "space_group": "C2/m", "property": "magnetic ground state among collinear orders", "method": {"name": "r²SCAN+U+rVV10 (U = 1.7 eV on Mn and 2.5 eV on Fe)", "program": "dft", "known_error": "On oxides and halides with a U in our tests, it told rightly whether a magnet has a net moment or is an antiferromagnet in 158 of 184, missed measured ordered moments by 0.3 μB on average, and gave an order to 10 of 11 that really have none. Its competing phases and elements may have used any of our builds. Put on one zero, their energies agreed within 0.13 meV per atom in nine of ten, but about one magnetic run in fifty ended in another state."}, "notes": ["The moments are spins alone, and a site's is that within a sphere whose radius is about 0.4 of its atom's shortest bond.", "A label such as Mn1 counts that element's sites, in the structure's order.", "In our tests on five chlorides and bromides, the gap in r²SCAN with a U was up to 1.5 eV too narrow.", "With a U, an order of the d orbitals can distort a crystal far more than it really does."], "caution": "Some of these results are doubtful; see the notes after them.", "values": {"magnetic_order": "antiferromagnetic", "kind_of_order_is_decided_in_this_method": true, "net_moment_μB_per_formula_unit": 0.0, "site_moments_μB": {"Mn1": [4.49, -4.49], "Mn2": [4.49, -4.49], "Fe": [3.63, -3.63], "Cl1": [0.08, -0.08], "Cl3": [0.08, -0.08], "Cl2": [0.08, -0.08]}, "list_of_orders": [{"order": "the ground state's order (spins opposed in none of the Fe–Mn1 pairs at 3.65 Å, none of the Mn1–Mn2 pairs at 3.67 Å, all at 6.19 Å and all of the Fe–Mn1 pairs at 6.20 Å)", "energy_meV_per_magnetic_atom": -0.6}, {"order": "parallel spins", "energy_meV_per_magnetic_atom": 0}, {"order": "spins opposed in none of the Fe–Mn1 pairs at 3.65 Å, half of the Mn1–Mn2 pairs at 3.67 Å, half at 6.19 Å and all of the Fe–Mn1 pairs at 6.20 Å", "energy_meV_per_magnetic_atom": 0.3}, {"order": "spins opposed in all of the Fe–Mn1 pairs at 3.65 Å, half of the Mn1–Mn2 pairs at 3.67 Å, half at 6.19 Å and none of the Fe–Mn1 pairs at 6.20 Å", "energy_meV_per_magnetic_atom": 0.3}, {"order": "Fe opposed to Mn (spins opposed in all of the Fe–Mn1 pairs at 3.65 Å, none of the Mn1–Mn2 pairs at 3.67 Å, none at 6.19 Å and all of the Fe–Mn1 pairs at 6.20 Å)", "energy_meV_per_magnetic_atom": 1.9}]}, "structure": {"cell": {"a": 12.399, "b": 7.31, "c": 7.191, "beta": 123.81}, "sites": [["Mn", "2a", 0, 0, 0], ["Mn", "4f", 0.25, 0.25, 0.5], ["Fe", "2b", 0, 0.5, 0], ["Cl", "4i", 0.2453, 0, 0.2512], ["Cl", "4i", 0.2557, 0, 0.749], ["Cl", "8j", 0.0027, 0.2554, 0.244]], "relaxed_in": "r²SCAN+U+rVV10 (U = 1.7 eV on Mn and 2.5 eV on Fe)", "starting_structure": "a calculated one from the Alexandria database"}, "ground_state": {"method": "r²SCAN+U+rVV10", "program": "dft", "energy_above_hull_meV_per_atom": 1}, "notes_on_the_results": {"notes": ["By their coarse meshes of k-points, the list's energies can be several meV off.", "The crystal's structure is within 0.1 Å of space group R-3m.", "The crystal's relaxation began in space group R-3m with 12 atoms in the primitive cell, and didn't keep that symmetry.", "Spins are parallel out to 3.67 Å, and opposed in all of the Fe–Mn2 pairs at 6.19 Å and in all of the Mn1–Mn2 pairs at 6.19 Å.", "This is the lowest state found from 23 collinear starts. The list's distances and energies, per Mn or Fe atom, are from rougher runs with fewer k-points, on the structure relaxed from parallel spins. With the full k-points, and relaxed only where that promised a gain, this state lies 0.6 meV per Mn or Fe atom below parallel spins. Relaxing this order promised next to no gain, so its structure is the one to which the parallel start relaxed. The list leaves out further states, from +0.4 up.", "The electrons with a U may settle in several states, and this is the lowest that a search found in this cell. The orbitals with a U have less symmetry than the starting structure, and the atoms were free to follow. A run that starts from free atoms' orbitals, with high parallel spins, ends instead in a metal. That lies 65 meV per atom above the lowest state that a search of the orbitals finds, with both on a starting guess that a learned potential had relaxed and DFT hadn't."]}}